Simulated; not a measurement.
{"material": "Rh3Tl2S2", "space_group": "R-3m (166)", "method": "Plane-wave PAW DFT in our DFT code, on a perfect, fully ordered crystal, which may really be disordered, or stable only at another pressure or temperature. The main method, r²SCAN, relaxed it at 0 K within its space group, and searched its primitive cell for a lower electronic or magnetic state. Its Fermi surface is in r²SCAN, PBEsol, LAK (the meta-GGA of Lebeda, Aschebrock and Kümmel), HSE06 and r²SCAN with spin–orbit coupling, all from that structure and any moments, with no further search. Spin–orbit coupling is left out unless it's named. The interpolated bands were cut into sheets at a row of energies, for a thermal mean at 295 K, and Chambers's formula was summed over the electrons' semiclassical orbits on them, without magnetic breakdown. Except in any section on phonons, the scattering isn't calculated. Every state is assumed to have either the same mean free path λ or the same relaxation time, whose size then cancels from the weak-field Hall coefficient.", "definitions": "The Hall tensor R is that of E = (R B) × J, and is negative for electrons. Its mean is a third of its trace. The Hall density is 1/|eR|, from that mean, and counts the carriers only for a single round pocket. ρλ is the resistivity times an equal path, and its mean is that of the mean conductivity. The Hall mobility is the size of the mean R over the mean resistivity, so in an anisotropic metal it mixes directions. It's left out where the anisotropy is extreme, or puts it above the mobility for every choice of axes. The ballistic conductance is per area of the named plane. x lies along a, y in the plane of a and b, and z at right angles to both.", "tests": "Our tests, as shares of a Hall tensor's largest component (or of 0.5e-10 m³/C, if that is more), for assumed scattering: in the main method, finer meshes and sheets moved about 4,000 metals' tensors at 0 K by a median 0.3%, about one in 100 by over 10%, and the worst by 56%. Our own sum over the triangles stands in for the orbits where the usual sheets failed, where ρλ differs over tenfold between directions, or where the tensors at 0 and 295 K lie very far apart. In PBEsol, VASP with BoltzTraP2 repeated 131 cells of up to 8 atoms within a median 2.5% for equal paths and 5% for equal times, though a tenth were over about 20% off, and the worst 73%. The finer settings moved the mean transverse magnetoresistance at 100 T nm by a median 0.3% of itself and up to 20%, where it's over 0.001%. HSE06's k-mesh is twice as coarse as the others', and neither it nor the phonons' meshes were tested.", "lab_check": "Our Hall coefficients missed their lab check, which was fixed beforehand for equal paths. In 15 nonmagnetic compounds at room temperature, two of them silicides and none an aluminide, the main method's differed from the measured ones by a median 59%, with one sign wrong, and 5 of 14 elements' signs were wrong too. For equal times the compounds' differed by 57%, with no sign wrong. With the phonons' own scattering they differed by 39%, with no sign wrong, in the 14 that gave a value. Most of the measurements are of films or were read off figures, and three doubtful ones were left out. Other studies of three of our worst misses, which we looked for only afterwards, differ from those used by up to tenfold and lie nearer to ours, so these figures may overstate our errors up to twofold.", "series": ["Crystals in R-3m with 3 Rh, 2 S and 1+1 X in the primitive cell: Hall coefficients"], "doubts": ["Some of these results are doubtful; see the notes after them."], "with_the_phonons'_scattering": "Its phonons weren't calculated, so its stability is unchecked too.", "Hall_coefficient_at_295_K_for_assumed_scattering_1e-10_m3_C": {"r²SCAN": {"equal_mean_free_paths": {"field along a": 4.44, "field along c": 7.79, "mean": 5.56}, "equal_relaxation_times": {"field along a": 4.95, "field along c": 10.3, "mean": 6.73}}, "PBEsol": {"equal_mean_free_paths": {"field along a": 4.71, "field along c": 6.95, "mean": 5.46}, "equal_relaxation_times": {"field along a": 5.5, "field along c": 9.63, "mean": 6.88}}, "LAK": {"equal_mean_free_paths": {"field along a": 3.49, "field along c": 7.66, "mean": 4.88}, "equal_relaxation_times": {"field along a": 3.35, "field along c": 10.2, "mean": 5.65}}, "HSE06": {"equal_mean_free_paths": {"field along a": 3.82, "field along c": 7.32, "mean": 4.99}, "equal_relaxation_times": {"field along a": 4.54, "field along c": 10.2, "mean": 6.41}}, "r²SCAN with spin–orbit coupling": {"equal_mean_free_paths": {"field along a": 4.25, "field along c": 7.77, "mean": 5.42}, "equal_relaxation_times": {"field along a": 4.42, "field along c": 10.5, "mean": 6.45}}}, "its_mean_for_equal_paths": {"sign": "All 5 methods with a value have it positive, though they share that assumption.", "range_across_methods_1e-10_m3_C": 0.68, "as_percent_of_their_mean_size": 13.0}, "from_that_mean": {"r²SCAN": {"sign": "as of holes", "Hall_density_1e22_per_cm3": 1.12, "Hall_density_per_atom": 0.211, "Hall_mobility_for_each_nm_of_path_cm2_V_s": 2.88}, "PBEsol": {"sign": "as of holes", "Hall_density_1e22_per_cm3": 1.14, "Hall_density_per_atom": 0.215, "Hall_mobility_for_each_nm_of_path_cm2_V_s": 2.87}, "LAK": {"sign": "as of holes", "Hall_density_1e22_per_cm3": 1.28, "Hall_density_per_atom": 0.241, "Hall_mobility_for_each_nm_of_path_cm2_V_s": 2.5}, "HSE06": {"sign": "as of holes", "Hall_density_1e22_per_cm3": 1.25, "Hall_density_per_atom": 0.235, "Hall_mobility_for_each_nm_of_path_cm2_V_s": 2.54}, "r²SCAN with spin–orbit coupling": {"sign": "as of holes", "Hall_density_1e22_per_cm3": 1.15, "Hall_density_per_atom": 0.216, "Hall_mobility_for_each_nm_of_path_cm2_V_s": 2.81}}, "by_band_in_r²SCAN_for_equal_paths": {"about": "The bands near the Fermi level, upwards in energy, but for those with next to no part. Two that a screw axis sticks together on a face of the zone count as one.", "bands": [{"percent_of_the_conductivity": 16.9, "part_of_the_mean_Hall_coefficient_1e-10_m3_C": 1.66}, {"percent_of_the_conductivity": 83.1, "part_of_the_mean_Hall_coefficient_1e-10_m3_C": 3.89}]}, "magnetoresistance": {"about": "The rise of the resistivity in a field, in % and to no finer than 0.001, for equal paths. It depends only on the field times the path. A mean is over fields and currents along x, y and z. These values have no lab check.", "transverse_mean": {"r²SCAN": {"100 T nm": 0.4, "1000 T nm": 15.0}, "PBEsol": {"100 T nm": 0.42, "1000 T nm": 16.0}, "LAK": {"100 T nm": 0.49, "1000 T nm": 17.0}, "HSE06": {"100 T nm": 0.42, "1000 T nm": 16.0}, "r²SCAN with spin–orbit coupling": {"100 T nm": 0.45, "1000 T nm": 16.0}}, "longitudinal_mean": {"r²SCAN": {"100 T nm": 0.33, "1000 T nm": 11.0}, "PBEsol": {"100 T nm": 0.42, "1000 T nm": 14.0}, "LAK": {"100 T nm": 0.4, "1000 T nm": 13.0}, "HSE06": {"100 T nm": 0.4, "1000 T nm": 13.0}, "r²SCAN with spin–orbit coupling": {"100 T nm": 0.38, "1000 T nm": 12.0}}, "in_r²SCAN_at_100_T_nm": {"field along x": {"current along x": 0.34, "current along y": 0.52, "current along z": 0.43}, "field along y": {"current along x": 0.52, "current along y": 0.34, "current along z": 0.43}, "field along z": {"current along x": 0.25, "current along y": 0.25, "current along z": 0.32}}}, "Fermi_surface": {"r²SCAN": {"rho_lambda_1e-16_ohm_m2": {"along a": 20.3, "along c": 17.5, "mean": 19.3}, "mean_speed_1e5_m_s": 3.41, "ballistic_conductance_1e15_S_m2": {"(0001)": 0.397, "(10-10)": 0.373, "(11-20)": 0.37, "(10-11)": 0.385}}, "PBEsol": {"rho_lambda_1e-16_ohm_m2": {"along a": 20.6, "along c": 16.5, "mean": 19.0}, "mean_speed_1e5_m_s": 3.13, "ballistic_conductance_1e15_S_m2": {"(0001)": 0.417, "(10-10)": 0.37, "(11-20)": 0.367, "(10-11)": 0.39}}, "LAK": {"rho_lambda_1e-16_ohm_m2": {"along a": 19.7, "along c": 19.2, "mean": 19.5}, "mean_speed_1e5_m_s": 3.64, "ballistic_conductance_1e15_S_m2": {"(0001)": 0.373, "(10-10)": 0.379, "(11-20)": 0.375, "(10-11)": 0.381}}, "HSE06": {"rho_lambda_1e-16_ohm_m2": {"along a": 20.1, "along c": 18.8, "mean": 19.6}, "mean_speed_1e5_m_s": 4.44, "ballistic_conductance_1e15_S_m2": {"(0001)": 0.37, "(10-10)": 0.37, "(11-20)": 0.369, "(10-11)": 0.373}}, "r²SCAN with spin–orbit coupling": {"rho_lambda_1e-16_ohm_m2": {"along a": 20.4, "along c": 17.4, "mean": 19.3}, "mean_speed_1e5_m_s": 3.21, "ballistic_conductance_1e15_S_m2": {"(0001)": 0.401, "(10-10)": 0.372, "(11-20)": 0.369, "(10-11)": 0.385}}}, "at_0_K": {"Hall_coefficient_1e-10_m3_C": {"r²SCAN": {"equal_mean_free_paths": {"field along a": 5.27, "field along c": 7.93, "mean": 6.16}, "equal_relaxation_times": {"field along a": 4.81, "field along c": 9.88, "mean": 6.5}}}, "largest_change_of_a_component_with_finer_meshes_and_sheets_in_r²SCAN": {"equal_mean_free_paths": {"1e-10_m3_C": 0.006, "percent_of_the_largest_component": 0.1}, "equal_relaxation_times": {"1e-10_m3_C": 0.006, "percent_of_the_largest_component": 0.1}}}, "copper_calculated_likewise": {"Hall_coefficient_at_295_K_1e-10_m3_C": {"with_the_phonons'_scattering": {"r²SCAN": -0.399, "PBEsol": -0.389, "RPBE": -0.477}, "equal_mean_free_paths": {"r²SCAN": -0.357, "PBEsol": -0.358, "LAK": -0.35, "HSE06": -0.375}, "equal_relaxation_times": {"r²SCAN": -0.452, "PBEsol": -0.453, "LAK": -0.444, "HSE06": -0.472}}, "transverse_magnetoresistance_at_100_T_nm_percent": {"r²SCAN": 0.027, "PBEsol": 0.027, "LAK": 0.027, "HSE06": 0.028}}, "structure_in_r²SCAN": {"conventional_cell": {"lengths_A": [5.6902, 5.6902, 14.0835], "angles_deg": [90.0, 90.0, 120.0]}, "primitive_vectors_A": [[2.8451, 1.6426, 4.6945], [-2.8451, 1.6426, 4.6945], [0.0, -3.2852, 4.6945]], "fractional_sites": [["Rh", 0.0, 0.0, 0.5], ["Rh", 0.5, 0.0, 0.0], ["Rh", 0.0, 0.5, 0.0], ["Tl", 0.0, 0.0, 0.0], ["Tl", 0.5, 0.5, 0.5], ["S", 0.2804, 0.2804, 0.2804], ["S", 0.7196, 0.7196, 0.7196]]}, "notes_on_the_results": {"doubts": ["In HSE06 the program warned of a possible lower state, with a gap or unpaired spins, though true metals can get that warning too. None was searched for."]}, "run_times": ["r²SCAN relaxation of the crystal, with a search for lower electronic states, in our DFT code (7 atoms): 132 s on 32 vCPUs (AMD EPYC 9755).", "r²SCAN Fermi sheets at 295 K, with their orbits in a magnetic field, in our DFT code (7 atoms): 39 s on 16 vCPUs (AMD EPYC).", "r²SCAN Fermi sheets at 0 K, with their orbits in a magnetic field, in our DFT code, 2 runs (7 atoms): 18 to 43 s each on 16 vCPUs (Intel Xeon).", "PBEsol Fermi sheets at 295 K, with their orbits in a magnetic field, in our DFT code (7 atoms): 55 s on 16 vCPUs (AMD EPYC).", "LAK Fermi sheets at 295 K, with their orbits in a magnetic field, in our DFT code (7 atoms): 82 s on 16 vCPUs (Intel Xeon).", "HSE06 Fermi sheets at 295 K, with their orbits in a magnetic field, in our DFT code (7 atoms): 200 s on 16 vCPUs (Intel Xeon).", "r²SCAN with spin–orbit coupling Fermi sheets at 295 K, with their orbits in a magnetic field, in our DFT code (7 atoms): 80 s on 16 vCPUs (Intel Xeon)."]}